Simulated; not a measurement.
{"formula": "Ag3AuSeS", "space_group": "I2_13", "property": "point defect", "of": {"defect": "Er on Ag's site", "site": ["Ag", "12b", 0.8633, 0, 0.25]}, "method": {"name": "DD-RSH-CAM supercell at one k-point, with the atoms held where r²SCAN left them after a search in PBEsol, and corrected for its size, with the 4f electrons of Er held in the core, as many as Er³⁺ has", "program": "VASP 6.6.1, with our DFT code for the band gap and the permittivities, and pydefect 0.10.1 for the correction", "known_error": "This sort of defect wasn't checked systematically, but donors' levels deeper than 0.1 eV were 0.4 eV from measured ones on average, and anion vacancies' 0.2 eV; any level at which the 4f shell of Er gains or loses an electron is missing, and so is any charge that needs one."}, "notes": ["The remaining notes are on the crystal's structure and ground state.", "r²SCAN puts Cu's and Ag's filled d levels too high, so such a compound's gap is typically 0.6 to 1.1 eV too narrow, and can close."], "caution": "Some of these results are doubtful; see the notes after them.", "structure": {"cell": {"a": 9.905}, "sites": [["Ag", "12b", 0.3694, 0, 0.25], ["Ag", "12b", 0.8633, 0, 0.25], ["Au", "8a", 0.1245, 0.1245, 0.1245], ["Se", "8a", 0.4808, 0.4808, 0.4808], ["S", "8a", 0.2622, 0.2622, 0.2622]], "relaxed_in": "r²SCAN", "starting_structure": "a calculated one from the Materials Project"}, "values": {"stable_charges": null, "transition_levels": null}, "ground_state": {"method": "r²SCAN", "program": "our DFT code", "energy_above_hull_meV_per_atom": 5, "magnetic_order": "none"}, "notes_on_the_results": {"notes": ["Those differ slightly, which adds to the error of any difference between the runs, and can by itself fail a check.", "Charges from +2 to 0 were calculated, in a supercell of 48 atoms whose images lie 9.9 Å apart. There, at one mean-value k-point, away from Γ, VASP relaxed eleven defect structures with PBEsol, and then, with r²SCAN, the best at each charge that the defect held. A relaxation stops, often at its first step in the second functional, once it is predicted to gain under 4 meV more in the first or 8 meV in the second, and that gain is counted. One that runs out of steps may have up to 50 meV left. The size correction (after Kumagai and Oba) uses a static permittivity of 21, from our DFT code's perturbation theory with r²SCAN. That functional gives this crystal a direct gap of only 0.49 eV, so the permittivity is a rough one, from a coarse k-mesh that avoids the points of high symmetry. Of two sites it is on the one that is lowest at a charge of +2, by 0.01 eV in PBEsol. Its other charges were started only there, and on another site its levels may differ.", "VASP then ran DD-RSH-CAM on two of the defect's structures and on the perfect cell, with the atoms held. Those are the states that were stable in r²SCAN or might become so, and the hybrid hasn't tested any other charge. The valence-band top is the perfect cell's highest level, moved by r²SCAN's step from its k-point to the true top, and the gap of 1.0 eV is DD-RSH-CAM's by our DFT code. These values leave out spin–orbit coupling, which widens the ground state's gap by 0.02 eV. DD-RSH-CAM's share of exact exchange falls from 100% at short range to 8% at long range, which is the inverse of the crystal's electronic permittivity, and is half way between at 0.4 Å. Where a band edge is made of d levels whose shell isn't full, DD-RSH-CAM's gap can be far too wide: by 1 to 3 eV in the monoxides from MnO to NiO (Liu et al., 2020, J. Phys.: Condens. Matter 32, 015502). In our tests it is 0.7 eV too wide in TiO₂, whose shell is empty, and in LiCoO₂, whose cobalt has no moment, it is 6.5 eV where HSE06 gives 4.2.", "Its levels in DD-RSH-CAM aren't settled, since not every run finished soundly.", "Counting from the valence-band top, the study from r²SCAN's energies, in HSE06's gap of 1.0 eV, has (+2/+1) shallow, about 0.028 eV from the conduction-band bottom by a hydrogen-like model; (+1/0) shallow, under 0.01 eV from the conduction-band bottom by a hydrogen-like model.", "These further numbers aren't settled. A state at a charge of +1 isn't counted, since some of the charge is in a band. DD-RSH-CAM has only that state, and so no level."]}, "run_times": {"this_property": ["Our DFT code, r²SCAN DFPT permittivity and Born charges with their ground state (24 atoms, 5×5×5 k-mesh, further k-points of its own for the field's response): 10 min on 16 vCPUs (Intel Xeon).", "Our DFT code, RPA@r²SCAN dielectric matrix at one q-point with its ground state (24 atoms, 1 k-point, 2,027 empty bands, 150 eV screening cutoff): 39 s on 16 vCPUs (AMD EPYC).", "Our DFT code, DD-RSH-CAM single point (24 atoms, 32 k-points): 5.3 min on 16 vCPUs (Intel Xeon).", "Our DFT code, DD-RSH-CAM's screened stand-in single point with band energies (24 atoms, 32 k-points, bands at 1 k-point): 3.5 min on 32 vCPUs (Intel Xeon).", "Our DFT code, HSE06 single point with band energies (24 atoms, 32 k-points, bands at 1 k-point): 2.5 min on 32 vCPUs (Intel Xeon).", "Our DFT code, r²SCAN single point with band energies (24 atoms, 32 k-points, bands at 4 k-points): 40 s on 4 vCPUs (Intel Xeon).", "Our DFT code, r²SCAN DFPT permittivity and Born charges with their ground state (24 atoms, 3×3×3 k-mesh): 20 min on 16 vCPUs (Intel Xeon).", "Our DFT code, r²SCAN DFPT Γ-point phonons with their ground state (24 atoms, 3×3×3 k-mesh): 68 min on 16 vCPUs (AMD EPYC).", "pydefect, finite-size charge corrections, 8 runs: 1 to 2 s each on 4 vCPUs, summing to 15 s.", "Its runs, timed or not, include those on the perfect crystal, and the semilocal search for the defect's structures."]}}